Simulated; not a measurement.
{"formula": "VAuAl", "space_group": "P4/nmm", "property": "surface energy and work function", "of": {"face": "(1 0 1)", "termination": "Au, with V at 0.15 Å beneath it as cut"}, "method": {"name": "r²SCAN on a slab", "program": "dft", "known_error": "In our r²SCAN tests on four faces of Fe and Ni, work functions were 0.25 to 1.0 eV too low, and Fe's mean surface energy matched measurement; other magnets' are untested."}, "notes": ["The slab was started in the crystal's magnetic order, and no other was tried at the face.", "The surface stress is rough: in our test on one face of a metal, it went from 0.8 to 1.9 N/m with the mesh and the thickness.", "The moments are sizes, for each element's outermost atoms, however deep those lie. Each is within a sphere whose radius is about 0.4 of its atom's shortest bond, so a change in that bond at the face changes the value by that alone.", "The slab is bare and stoichiometric. A learned potential (PET-OMat) chose its cut and starting positions, from which r²SCAN relaxed it. A reconstruction may have been missed, and no other thickness was tried.", "The values leave out spin–orbit coupling."], "caution": "The crystal's structure or ground state is in some doubt; see the notes after the results.", "structure": {"origin_choice": 2, "cell": {"a": 3.202, "c": 8.977}, "sites": [["V", "2c", 0.25, 0.25, 0.0625], ["Au", "2c", 0.25, 0.25, 0.3878], ["Al", "2c", 0.25, 0.25, 0.7635]], "relaxed_in": "r²SCAN", "starting_structure": "a calculated one from the Alexandria database", "slab": {"atoms": 24, "thickness_A": 12.1, "surface_cell": {"a": 3.2, "b": 9.53, "gamma": 90.0}}}, "values": {"surface_energy_J_per_m2": 1.81, "work_function_eV": 3.9, "tensile_surface_stress_averaged_over_directions_N_per_m": 1.0, "outer_atoms_move_out_from_slab_middle_A": {"Au": -0.16}, "moment_within_spheres_of_topmost_atoms_μB": {"V": 2.07}, "their_moment_within_spheres_in_the_crystal_μB": {"V": 1.12}}, "ground_state": {"method": "r²SCAN", "program": "dft", "energy_above_hull_meV_per_atom": 67, "magnetic_order": "antiferromagnetic"}, "notes_on_the_results": {"notes": ["The cut breaks 13.1 Au–Al (2.64 Å), 13.1 Au–Au (3.03 to 3.20 Å), 13.1 V–Al (2.75 Å), 13.1 V–V (2.53 to 3.20 Å) and 6.6 V–Au (2.92 Å) bonds per nm², for the two new faces together.", "Another cut of this face gives 1.69 J/m².", "The remaining notes are on the crystal's structure and ground state.", "The crystal lies 67 meV per atom above another structure of this formula, one from our own calculations in space group P6_3/mmc.", "Only some starts reach its moments, and DFT often gives such a metal moments that the real one lacks, so this one's may not be real."]}, "run_times": {"this_property": ["The learned potential PET-OMat, first guess at the structure, which DFT may not use (6 atoms): 11 s on 4 vCPUs (AMD EPYC).", "The learned potential PET-OMat, screening and relaxations of candidate slabs, 3 runs (at most 96 atoms): from 27 s (1 face) to 1.9 min (14 faces) on 16 vCPUs (Intel Xeon), summing to 2.9 min.", "r²SCAN relaxation in a fixed cell, 5 runs (spin-polarised, cell with vacuum): from 19 s (12 atoms, 144 k-points, 4 steps) to 2.7 min (48 atoms, 36 k-points, 7 steps) on 16 vCPUs (AMD EPYC), summing to 6.7 min.", "r²SCAN single point, 9 runs (spin-polarised): from 16 s (12 atoms, 289 k-points, cell with vacuum) to 2.8 min (48 atoms, 68 k-points, cell with vacuum) on 16 vCPUs (AMD EPYC), summing to 9.4 min.", "Together these used 5.1 vCPU-hours.", "These runs were for 5 cuts of its faces together."]}}